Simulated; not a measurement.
{"formula": "Ba2PdP", "space_group": "P2_1/m", "property": "band gap", "method": {"name": "HSE06, without phonons or spin–orbit coupling", "program": "dft", "known_error": "In our tests HSE06 closed several narrow gaps, of up to 0.3 eV, and an optical one of 0.75 eV. A zero can also be false where the real crystal has a lower symmetry."}, "structure": {"cell": {"a": 6.246, "b": 4.536, "c": 8.859, "beta": 107.85}, "sites": [["Ba", "2e", 0.2076, 0.25, 0.4172], ["Ba", "2e", 0.7105, 0.25, 0.9366], ["Pd", "2e", 0.2047, 0.25, 0.765], ["P", "2e", 0.6606, 0.25, 0.2866]], "relaxed_in": "r²SCAN+rVV10", "starting_structure": "a calculated one from the Alexandria database"}, "values": {"band_gap_eV": 0.0}, "ground_state": {"method": "r²SCAN+rVV10", "program": "dft", "energy_above_hull_meV_per_atom": 138, "band_gap_eV": 0.0, "magnetic_order": "none"}, "run_times": {"this_property": ["HSE06 single point with band energies (8 atoms, 72 k-points, bands at 13 k-points): 85 s on 16 vCPUs (Intel Xeon)."]}}